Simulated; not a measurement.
{"formula": "K6TlF12", "space_group": "R-3", "property": "Bader charges", "method": {"name": "r²SCAN, with Bader's analysis of the density", "program": "our DFT code", "known_error": "In our tests on over 100 crystals, our DFT code's and VASP's mean charges of an element differed by 0.01 e in the median, and by about 0.3 e at most, in perchlorates, where our DFT code's match a calculation with all the electrons."}, "notes": ["Sites are numbered by element in the order of the structure's list, and are given only where an element's atoms differ by 0.05 e or more.", "A Bader charge is not an oxidation state: in a salt it's usually smaller, and in an alloy it also counts how the atoms share the space.", "Our own script averages the atoms' charges, and gives any maximum of the density on a bond between two like atoms of a non-metal or metalloid to those atoms.", "The values leave out spin–orbit coupling.", "The remaining notes are on the crystal's structure and ground state.", "Where the moments lie on non-metals, the gap in r²SCAN can be far narrower than a hybrid functional's.", "r²SCAN can choose the wrong magnetic order, or give one to a crystal that really has none."], "caution": "The crystal's structure or ground state is in some doubt; see the notes after the results.", "structure": {"cell": {"a": 11.17, "c": 10.273}, "sites": [["K", "18f", 0.0582, 0.4808, 0.321], ["Tl", "3a", 0, 0, 0], ["F", "18f", 0.0397, 0.1835, 0.8908], ["F", "18f", 0.0703, 0.4926, 0.0523]], "relaxed_in": "r²SCAN", "starting_structure": "a calculated one from the Alexandria database"}, "values": {"mean_charges_e": {"K": 0.9, "Tl": 1.91, "F": -0.61}, "charges_of_unlike_sites_e": {"F1": -0.77, "F2": -0.46}, "mean_basin_volumes_Å3": {"K": 19.5, "Tl": 15.5, "F": 17.3}}, "ground_state": {"method": "r²SCAN", "program": "our DFT code", "energy_above_hull_meV_per_atom": 34, "magnetic_order": "ferromagnetic", "kind_of_order_is_decided_in_this_method": false}, "notes_on_the_results": {"notes": ["The basins leave out 8% of the cell, where the density is under 0.001 electrons per bohr³.", "The remaining notes are on the crystal's structure and ground state.", "The magnetic order is undecided, since the lowest states are too close to rank with confidence."]}, "run_times": {"this_property": ["Our DFT code, r²SCAN single point with Bader charges (19 atoms, 128 k-points, spin-polarised): 12 s on 16 vCPUs (AMD EPYC)."]}}